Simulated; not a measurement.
{"series": "Responses to fields and strains: ZrO2 with 2n Dy on cation sites and n anion vacancies, in a cell of 32 formula units, stress-free", "what_changes": "the number n", "about": "These values are gathered from the members' own records, and the series may have further members that aren't given here. A pair of members is compared in the methods that have both. The methods disagree on it if two put it in opposite orders, each by more than any stated margin, and it's otherwise too close to tell if one is within that margin. Signs are counted likewise. A percentage is null where the mean size is within the margin. Agreement between methods doesn't show that they're right.", "quantities": [{"quantity": "the polar phase's mean static permittivity", "methods_and_checks": ["DFT, for one domain at 0 K, from structures that the learned potential PET-MAD proposed. Each functional has its own relaxations. Against measurements, the static permittivity of stress-free cells in r²SCAN+rVV10 had errors of −31 to +145% (8 values) in HfO2 and its alloys and −11 to +27% (6 values) in ZrO2 and its alloys."], "members": [{"member": "n = 0 (Zr32O64)", "r²SCAN+rVV10": 25.0, "r²SCAN": 25.8, "PBEsol": 26.4, "LDA": 24.5, "HSE06": 24.8}, {"member": "n = 1 (Zr30Dy2O63)", "r²SCAN+rVV10": 25.3, "r²SCAN": 26.1, "PBEsol": 26.6, "LDA": 25.1, "HSE06": 25.1}, {"member": "n = 2 (Zr28Dy4O62)", "note": "Its own record lists a doubt. Of two searches for the stress-free polar phase, before any neutral vacancy was added, the less distorted cell was kept, which lay 15% of the way to another phase or variant. The other, at 28%, was 19 meV per formula unit lower in r²SCAN+rVV10.", "r²SCAN+rVV10": 25.9, "r²SCAN": 26.2, "PBEsol": 26.9, "LDA": 28.0, "HSE06": 25.2}, {"member": "n = 3 (Zr26Dy6O61)", "note": "In every method the polar cell lies 36 to 37% of the way from the pure phase to the tetragonal phase, so its piezoelectric constants can be far from an undistorted one's. Of two searches for the stress-free polar phase, before any neutral vacancy was added, the less distorted cell was kept, which lay 36% of the way to another phase or variant. The other, at 42%, was 10 meV per formula unit lower in r²SCAN+rVV10.", "r²SCAN+rVV10": 28.5, "r²SCAN": 28.6, "PBEsol": 29.8, "HSE06": 27.3}], "agreement": {"margin": 0.3, "all methods": {"on_each_member's_sign": {"agree": 4, "disagree": 0}, "on_each_pair's_order": {"agree": 4, "disagree": 0, "too_close_to_tell": 2}}, "r²SCAN against r²SCAN+rVV10": {"on_each_member's_sign": {"agree": 4, "disagree": 0}, "on_each_pair's_order": {"agree": 4, "disagree": 0, "too_close_to_tell": 2}, "mean_difference": 0.5, "mean_absolute_difference_as_percent_of_the_mean_size": 1.9, "mean_absolute_difference_in_changes_between_members_as_percent_of_their_mean_size": 23.4}, "PBEsol against r²SCAN+rVV10": {"on_each_member's_sign": {"agree": 4, "disagree": 0}, "on_each_pair's_order": {"agree": 4, "disagree": 0, "too_close_to_tell": 2}, "mean_difference": 1.25, "mean_absolute_difference_as_percent_of_the_mean_size": 4.8, "mean_absolute_difference_in_changes_between_members_as_percent_of_their_mean_size": 10.8}, "HSE06 against r²SCAN+rVV10": {"on_each_member's_sign": {"agree": 4, "disagree": 0}, "on_each_pair's_order": {"agree": 4, "disagree": 0, "too_close_to_tell": 2}, "mean_difference": -0.575, "mean_absolute_difference_as_percent_of_the_mean_size": 2.2, "mean_absolute_difference_in_changes_between_members_as_percent_of_their_mean_size": 31.5}, "LDA against r²SCAN+rVV10": {"on_each_member's_sign": {"agree": 3, "disagree": 0}, "on_each_pair's_order": {"agree": 2, "disagree": 0, "too_close_to_tell": 1}, "mean_difference": 0.467, "mean_absolute_difference_as_percent_of_the_mean_size": 3.7, "mean_absolute_difference_in_changes_between_members_as_percent_of_their_mean_size": 288.9}}}, {"quantity": "the polar phase's e33, in C/m²", "methods_and_checks": ["DFT, for one domain at 0 K, from structures that the learned potential PET-MAD proposed. Each functional has its own relaxations. Signs are for an axis along the polarisation, as counted from the fluorite structure. This quantity wasn't checked against measurements in HfO2 or ZrO2."], "members": [{"member": "n = 0 (Zr32O64)", "r²SCAN+rVV10": -1.66, "r²SCAN": -1.48, "PBEsol": -1.56, "LDA": -1.78, "HSE06": -1.41}, {"member": "n = 1 (Zr30Dy2O63)", "r²SCAN+rVV10": -1.55, "r²SCAN": -1.34, "PBEsol": -1.42, "LDA": -1.66, "HSE06": -1.24}, {"member": "n = 2 (Zr28Dy4O62)", "note": "Its own record lists a doubt. Of two searches for the stress-free polar phase, before any neutral vacancy was added, the less distorted cell was kept, which lay 15% of the way to another phase or variant. The other, at 28%, was 19 meV per formula unit lower in r²SCAN+rVV10.", "r²SCAN": -0.9, "PBEsol": -1.02, "LDA": -1.09, "HSE06": -0.79}, {"member": "n = 3 (Zr26Dy6O61)", "note": "In every method the polar cell lies 36 to 37% of the way from the pure phase to the tetragonal phase, so its piezoelectric constants can be far from an undistorted one's. Of two searches for the stress-free polar phase, before any neutral vacancy was added, the less distorted cell was kept, which lay 36% of the way to another phase or variant. The other, at 42%, was 10 meV per formula unit lower in r²SCAN+rVV10.", "r²SCAN": -0.1, "PBEsol": -0.1, "HSE06": -0.03}]}, {"quantity": "the polar phase's d33 with its plane clamped, in pm/V", "methods_and_checks": ["DFT, for one domain at 0 K, from structures that the learned potential PET-MAD proposed. Each functional has its own relaxations. Signs are for an axis along the polarisation, as counted from the fluorite structure. This quantity wasn't checked against measurements in HfO2 or ZrO2."], "members": [{"member": "n = 0 (Zr32O64)", "r²SCAN+rVV10": -4.43, "r²SCAN": -3.9, "PBEsol": -4.29, "LDA": -4.76, "HSE06": -3.56}, {"member": "n = 1 (Zr30Dy2O63)", "r²SCAN+rVV10": -4.25, "r²SCAN": -3.63, "PBEsol": -4.01, "LDA": -4.52, "HSE06": -3.23}, {"member": "n = 2 (Zr28Dy4O62)", "note": "Its own record lists a doubt. Of two searches for the stress-free polar phase, before any neutral vacancy was added, the less distorted cell was kept, which lay 15% of the way to another phase or variant. The other, at 28%, was 19 meV per formula unit lower in r²SCAN+rVV10.", "r²SCAN": -2.39, "PBEsol": -2.82, "LDA": -2.8, "HSE06": -2.06}, {"member": "n = 3 (Zr26Dy6O61)", "note": "In every method the polar cell lies 36 to 37% of the way from the pure phase to the tetragonal phase, so its piezoelectric constants can be far from an undistorted one's. Of two searches for the stress-free polar phase, before any neutral vacancy was added, the less distorted cell was kept, which lay 36% of the way to another phase or variant. The other, at 42%, was 10 meV per formula unit lower in r²SCAN+rVV10.", "r²SCAN": -0.28, "PBEsol": -0.3, "HSE06": -0.08}]}, {"quantity": "the tetragonal phase's mean static permittivity", "methods_and_checks": ["DFT, for one domain at 0 K, from structures that the learned potential PET-MAD proposed. Each functional has its own relaxations. Against measurements, the static permittivity of stress-free cells in r²SCAN+rVV10 had errors of −31 to +145% (8 values) in HfO2 and its alloys and −11 to +27% (6 values) in ZrO2 and its alloys."], "members": [{"member": "n = 0 (Zr32O64)", "r²SCAN+rVV10": 48.7, "r²SCAN": 56.8, "PBEsol": 51.5, "LDA": 40.2, "HSE06": 52.3}, {"member": "n = 1 (Zr30Dy2O63)", "r²SCAN+rVV10": 41.2, "r²SCAN": 47.1, "PBEsol": 43.5, "LDA": 35.8, "HSE06": 44.0}, {"member": "n = 2 (Zr28Dy4O62)", "note": "In HSE06 the tetragonal cell has distorted with the cell's own period, and only 76% of the Hf and Zr that could have eight bonds keep them. That can halve its permittivity. The other methods are in a less distorted form.", "r²SCAN+rVV10": 35.3, "r²SCAN": 35.7, "PBEsol": 38.4, "LDA": 32.9, "HSE06": 34.1}, {"member": "n = 3 (Zr26Dy6O61)", "note": "In r²SCAN+rVV10 it's nearer to the cubic phase than to the tetragonal one. In r²SCAN, PBEsol, LDA and HSE06 the tetragonal cell has distorted with the cell's own period, and only 43 to 74% of the Hf and Zr that could have eight bonds keep them. That can halve its permittivity.", "r²SCAN+rVV10": 33.3, "r²SCAN": 33.7, "PBEsol": 35.6, "LDA": 31.0, "HSE06": 32.0}], "agreement": {"margin": 0.4, "all methods": {"on_each_member's_sign": {"agree": 4, "disagree": 0}, "on_each_pair's_order": {"agree": 6, "disagree": 0}}, "r²SCAN against r²SCAN+rVV10": {"on_each_member's_sign": {"agree": 4, "disagree": 0}, "on_each_pair's_order": {"agree": 6, "disagree": 0}, "mean_difference": 3.7, "mean_absolute_difference_as_percent_of_the_mean_size": 9.3, "mean_absolute_difference_in_changes_between_members_as_percent_of_their_mean_size": 54.9}, "PBEsol against r²SCAN+rVV10": {"on_each_member's_sign": {"agree": 4, "disagree": 0}, "on_each_pair's_order": {"agree": 6, "disagree": 0}, "mean_difference": 2.62, "mean_absolute_difference_as_percent_of_the_mean_size": 6.6, "mean_absolute_difference_in_changes_between_members_as_percent_of_their_mean_size": 5.6}, "LDA against r²SCAN+rVV10": {"on_each_member's_sign": {"agree": 4, "disagree": 0}, "on_each_pair's_order": {"agree": 6, "disagree": 0}, "mean_difference": -4.65, "mean_absolute_difference_as_percent_of_the_mean_size": 11.7, "mean_absolute_difference_in_changes_between_members_as_percent_of_their_mean_size": 41.5}, "HSE06 against r²SCAN+rVV10": {"on_each_member's_sign": {"agree": 4, "disagree": 0}, "on_each_pair's_order": {"agree": 6, "disagree": 0}, "mean_difference": 0.975, "mean_absolute_difference_as_percent_of_the_mean_size": 5.6, "mean_absolute_difference_in_changes_between_members_as_percent_of_their_mean_size": 35.9}}}, {"quantity": "the monoclinic phase's mean static permittivity", "methods_and_checks": ["DFT, for one domain at 0 K, from structures that the learned potential PET-MAD proposed. Each functional has its own relaxations. Against measurements, the static permittivity of stress-free cells in r²SCAN+rVV10 had errors of −31 to +145% (8 values) in HfO2 and its alloys and −11 to +27% (6 values) in ZrO2 and its alloys."], "members": [{"member": "n = 0 (Zr32O64)", "r²SCAN+rVV10": 19.8, "r²SCAN": 20.1, "PBEsol": 20.6, "LDA": 19.5, "HSE06": 19.2}, {"member": "n = 1 (Zr30Dy2O63)", "r²SCAN+rVV10": 19.3, "r²SCAN": 19.8, "PBEsol": 20.2, "LDA": 19.0, "HSE06": 19.0}, {"member": "n = 2 (Zr28Dy4O62)", "r²SCAN+rVV10": 19.4, "r²SCAN": 19.9, "PBEsol": 20.3, "LDA": 19.1, "HSE06": 19.2}, {"member": "n = 3 (Zr26Dy6O61)", "r²SCAN+rVV10": 18.8, "r²SCAN": 19.3, "PBEsol": 19.7, "LDA": 18.5, "HSE06": 18.7}], "agreement": {"margin": 0.2, "all methods": {"on_each_member's_sign": {"agree": 4, "disagree": 0}, "on_each_pair's_order": {"agree": 3, "disagree": 0, "too_close_to_tell": 3}}, "r²SCAN against r²SCAN+rVV10": {"on_each_member's_sign": {"agree": 4, "disagree": 0}, "on_each_pair's_order": {"agree": 4, "disagree": 0, "too_close_to_tell": 2}, "mean_difference": 0.45, "mean_absolute_difference_as_percent_of_the_mean_size": 2.3, "mean_absolute_difference_in_changes_between_members_as_percent_of_their_mean_size": 19.4}, "PBEsol against r²SCAN+rVV10": {"on_each_member's_sign": {"agree": 4, "disagree": 0}, "on_each_pair's_order": {"agree": 5, "disagree": 0, "too_close_to_tell": 1}, "mean_difference": 0.875, "mean_absolute_difference_as_percent_of_the_mean_size": 4.5, "mean_absolute_difference_in_changes_between_members_as_percent_of_their_mean_size": 9.7}, "LDA against r²SCAN+rVV10": {"on_each_member's_sign": {"agree": 4, "disagree": 0}, "on_each_pair's_order": {"agree": 5, "disagree": 0, "too_close_to_tell": 1}, "mean_difference": -0.3, "mean_absolute_difference_as_percent_of_the_mean_size": 1.6, "mean_absolute_difference_in_changes_between_members_as_percent_of_their_mean_size": 0.0}, "HSE06 against r²SCAN+rVV10": {"on_each_member's_sign": {"agree": 4, "disagree": 0}, "on_each_pair's_order": {"agree": 3, "disagree": 0, "too_close_to_tell": 3}, "mean_difference": -0.3, "mean_absolute_difference_as_percent_of_the_mean_size": 1.6, "mean_absolute_difference_in_changes_between_members_as_percent_of_their_mean_size": 51.6}}}]}